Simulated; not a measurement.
{"formula": "CoVO3", "space_group": "P-1", "property": "refractive index and optical absorption", "method": {"name": "r²SCAN+U by independent particles, moved to HSE06's gap, without excitons, local fields, phonons or spin–orbit coupling", "program": "dft", "known_error": "We have no test on magnets, and in our tests on 54 other crystals with direct gaps over 1.2 eV, it missed the refractive index measured below the gap by 3% on average."}, "notes": ["The onsets share the error of HSE06's gap. In our tests on 44 magnetic insulators of 3d metals, HSE06 missed the measured gap, mostly an edge of absorption, by 0.7 eV on average, and was usually too wide.", "The remaining notes are on the crystal's structure and ground state.", "In our tests on oxides, the gap in r²SCAN with a U missed measured ones by 0.5 eV on average, and was about as often too wide as too narrow.", "r²SCAN+U can choose the wrong magnetic order, or give one to a crystal that really has none."], "caution": "Some of these results are doubtful; see the notes after them.", "structure": {"cell": {"a": 4.921, "b": 5.04, "c": 5.415, "alpha": 62.44, "beta": 89.76, "gamma": 61.57}, "sites": [["Co", "2i", 0.1501, 0.2126, 0.4295], ["V", "2i", 0.3553, 0.7841, 0.0524], ["O", "2i", 0.0738, 0.7111, 0.2341], ["O", "2i", 0.2696, 0.6685, 0.7652], ["O", "2i", 0.4648, 0.9857, 0.2386]], "relaxed_in": "r²SCAN+U (U = 2.3 eV on Co and 1 eV on V)", "starting_structure": "a calculated one from the Materials Project"}, "values": {"refractive_index_at_long_wavelengths": 2.37, "electronic_permittivity": 5.62, "refractive_index_at_589_nm": 2.5, "refractive_index_at_589_nm_by_polarisation": {"at 30° from c": 2.38, "at 32° from b": 2.41, "at 27° from a": 2.71}, "birefringence_at_long_wavelengths": 0.277, "birefringence_at_589_nm": 0.33, "abbe_number": 11, "onset_of_direct_absorption_at_1_per_μm_eV": 2.77, "onset_above_band_gap_eV": 0.03, "onset_of_direct_absorption_at_10_per_μm_eV": 3.68, "direct_absorption_at_589_nm_per_μm": 0, "efficiency_of_an_ideal_solar_cell_0.5_μm_thick_by_direct_absorption_percent": 7.2}, "ground_state": {"method": "r²SCAN+U", "program": "dft", "energy_above_hull_meV_per_atom": 15, "magnetic_order": "antiferromagnetic"}, "notes_on_the_results": {"notes": ["Every transition is moved up by 1.40 eV, which makes the least direct gap 2.76 eV, as in HSE06. That is also its band gap, to within 0.02 eV.", "The transition across r²SCAN+U's least direct gap is weak: its Kane energy 2|p|²/m is 0.02 eV, as a mean over polarisations. No transition at that point up to 3.0 eV higher has a mean Kane energy of 1 eV.", "Some polarisation reaches 1 per μm at 2.76 eV, and at 2.84 eV all of them do, a spread of 0.08 eV. The first polarisation lies at 26° from c and the last at 28° from b, 86° apart.", "Up to 10 eV, the mean ε₂, smoothed by 0.1 eV, has peaks of 1.2 at 3.1 eV, 5.0 at 4.4 eV, 6.0 at 7.2 eV and 6.3 at 8.4 eV.", "Sunlight (AM1.5G) offers 3.6 mA/cm² above the band gap of 2.74 eV, of which a film 500 nm thick on a mirror, with no reflection at its front, absorbs 3.2. With only the radiative loss of a perfect absorber with that gap, a film's efficiency would be 7.2%. That is as uncertain as the absorption near the edge.", "The shift exceeds the gap that it corrects, so the strength of the absorption near the edge is uncertain. Where that absorption is strong, the index is uncertain too, even at long wavelengths. In a magnet one shift for all transitions is crude, and those within an ion's own shell, which colour many such crystals, are missing.", "The remaining notes are on the crystal's structure and ground state.", "The crystal's relaxation began in space group P1 with 10 atoms in the primitive cell, and ended within 0.03 Å of the higher symmetry of space group P-1."]}, "run_times": {"this_property": ["HSE06 single point with band energies (20 atoms, 40 k-points, bands at 9 k-points, spin-polarised): 51 s on 16 vCPUs (AMD EPYC).", "r²SCAN+U single point with independent-particle optics (20 atoms, 224 k-points, 186 bands, k·p interpolation between the k-points, spin-polarised): 2.0 min on 16 vCPUs (AMD EPYC).", "r²SCAN+U single point with independent-particle optics (20 atoms, 224 k-points, 1 k-point for the optics, 65 empty bands, spin-polarised): 82 s on 16 vCPUs (AMD EPYC).", "Together these used 67 vCPU-minutes."]}}